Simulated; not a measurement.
{"formula": "Na2Ti2Sb2O", "space_group": "I4/mmm", "property": "relaxed structure and ground state", "method": {"name": "r²SCAN", "program": "VASP 6.6.1", "in_general": "The crystal is relaxed with density functional theory in VASP, a plane-wave PAW code, using r²SCAN, a meta-GGA functional, with spin. DFT starts from a learned potential's guess (PET-MAD or PET-OMat) where that lies near the starting structure, and from the starting structure too where the guess goes far. A few collinear magnetic orders are tried wherever a moment survives, and the relaxation keeps the starting symmetry unless such an order lowers it. All this is at 0 K, for perfectly ordered crystals, without zero-point energy, spin–orbit coupling, a Hubbard U or long-range dispersion forces. VASP gives the energies, forces and stresses, and our own optimiser moves the atoms and the cell, with the stress corrected for the finite cutoff.", "caveats": ["The ground state's runs didn't search the filling of the open d or f shell, so a state of lower energy, perhaps with a gap, may have been missed."]}, "caution": "Some of these results are doubtful; see the notes after them.", "values": {"volume_Å3_per_atom": 20.43, "density_g_per_cm3": 4.66, "formation_energy_eV_per_atom": -1.262, "cohesive_energy_eV_per_atom": 4.03, "band_gap_eV": 0.0, "magnetic_order": "antiferromagnetic", "net_spin_moment_μB_per_formula_unit": 0.0, "largest_atomic_spin_moment_μB": 0.54}, "structure": {"cell": {"a": 4.168, "c": 16.461}, "sites": [["Na", "4e", 0, 0, 0.1806], ["Ti", "4c", 0, 0.5, 0], ["Sb", "4e", 0, 0, 0.3785], ["O", "2a", 0, 0, 0]], "relaxed_in": "r²SCAN", "starting_structure": "a measured one from the Crystallography Open Database", "before_relaxation": {"space_group": "I4/mmm", "cell": {"a": 4.153, "c": 16.56}, "sites": [["Na", "4e", 0, 0, 0.1812], ["Ti", "4c", 0, 0.5, 0], ["Sb", "4e", 0, 0, 0.3785], ["O", "2a", 0, 0, 0]]}}, "measured": ["Measured at an unlisted temperature: a = 4.153 Å and c = 16.560 Å (Ozawa et al., Journal of Solid State Chemistry 153, 275, 2000; COD 1521710). The relaxed volume is 0.1% larger. In the measured cell, the relaxed fractional coordinates put every atom within 0.01 Å of its measured place."], "notes_on_the_results": {"notes": ["Relaxed Na₂Ti₂Sb₂O: space group I4/mmm, 7 atoms in the primitive cell, 20.43 Å³ per atom, 4.66 g/cm³", "Neighbours: Na has 1 O at 2.97 Å and 5 Sb (4 at 3.10 and 1 at 3.26 Å). Ti has 2 O at 2.08 Å (180° apart), 4 Sb at 2.89 Å and 4 Ti at 2.95 Å. Sb has 4 Ti at 2.89 Å and 5 Na (4 at 3.10 and 1 at 3.26 Å). O has 4 Ti at 2.08 Å and 2 Na at 2.97 Å [OTi₄ square]. The shortest Na–Ti distance is 3.63 Å and Na–Na 3.73 Å.", "Formation energy: −1.262 eV per atom, from bcc Na (space group Im-3m), ω-Ti (space group P6/mmm, lower in r²SCAN than its usual form), rhombohedral Sb (space group R-3m) and O₂ molecules.", "Magnetism: antiferromagnetic, with no net moment. Spins are opposed in half of the Ti–Ti pairs at 2.95 Å and in half at 4.17 Å. The pairs that O bridges at over 140° are Ti–O–Ti at 4.17 Å (180°), all opposed. The moments within atomic spheres, whose radii are about 0.4 of each atom's shortest bond and so grow with it, are Ti ±0.54; Sb ±0.05 and 0.00 μB.", "This is the lowest state found from nine collinear starts. On the structure relaxed from parallel spins, rougher runs with fewer k-points give the states these energies in meV per Ti, by the share of Ti–Ti pairs that are opposed: this order (half at 2.95 Å, half at 4.18 Å and half at 8.22 Å), −14.3; none at 2.95 Å, none at 4.18 Å and all at 8.22 Å, −1.3; parallel, 0; all at 2.95 Å, none at 4.18 Å and none at 8.22 Å (0.2 μB on Ti), +15.3; half at 2.95 Å, all at 4.18 Å and none at 8.22 Å (0.4 μB on Ti), +34. With each relaxed and with the full k-points, this state lies 23 meV per Ti below parallel spins. The list leaves out further states, from +0.2 up.", "This order shifts atoms by up to 0.03 Å, which is averaged out in the structure above.", "Band gap (r²SCAN): none, as the valence and conduction bands overlap, by at least 0.29 eV. The density of states at the Fermi level, averaged over about 0.1 eV, is 0.14 per eV per atom."]}, "run_times": {"this_calculation": ["VASP, r²SCAN single point, 7 runs (light settings): from 2.4 min (7 atoms, 243 k-points) to 21 min (14 atoms, 100 k-points, spin-polarised) on 4 vCPUs, summing to 61 min.", "VASP, r²SCAN single point, 7 runs (spin-polarised): from 5.1 min (7 atoms, 400 k-points) to 41 min (28 atoms, 50 k-points, light settings) on 16 vCPUs, summing to 2.6 h.", "VASP, r²SCAN single point (28 atoms, 100 k-points, spin-polarised): 75 min on 32 vCPUs (Intel Xeon).", "The learned potential PET-OMat, finite-difference Hessian to precondition DFT's relaxation, 3 runs: from 10 s (7 atoms) to 12 s (28 atoms) on 4 vCPUs (Intel Xeon), summing to 33 s.", "VASP, r²SCAN relaxation, 2 runs (spin-polarised, 4 steps): 12 min (7 atoms, 147 k-points) and 31 min (14 atoms, 196 k-points) on 16 vCPUs (AMD EPYC).", "VASP, r²SCAN relaxation (28 atoms, 45 k-points, spin-polarised, 4 steps): 74 min on 32 vCPUs (AMD EPYC).", "VASP, r²SCAN single point with band energies (28 atoms, 100 k-points, bands at 164 k-points, spin-polarised): 6.4 h on 32 vCPUs (Intel Xeon).", "Together these used 339 vCPU-hours."]}}